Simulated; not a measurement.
{"material": "Zn(0001) on ZrO₂(001) (tetragonal zirconia structure)", "family": "metal films on oxides and halides", "design": {"metal": "Zn(0001)", "substrate": "t-ZrO2(001)"}, "interface": "Zn(0001) on ZrO₂(001) (tetragonal zirconia structure)", "metal_structure": "hcp", "model": "A clean film on a clean face, at 0 K. It is strained to a common cell with at least six of its atoms to a layer, and never to a smaller one or a multiple of that, even where the two lattices match, so it usually meets the face at many different sites. The work of adhesion is the work to part them, or twice the metal's surface energy if that is less. The contact angle follows from it by the Young–Dupré equation.", "method": "r²SCAN+rVV10 with PAW at 450 eV, in the DFT code. The learned potential PET-MAD searched for the face's reconstruction and the film's placing, and DFT relaxed the lowest that it found, with the ceramic's lower half held and the film's outer layers rigid. There is no dipole correction. Each material's crystal and surface energy, and an insulator's band edges, were calculated once beforehand, and aren't among this design's timed runs.", "check_against_measurements": {"summary": "The work of adhesion was compared with published wetting, mostly read at second hand (Harding 1970, Ogino 1973, Li 1992, Gladkikh 2015, and others). Nearly all is of liquid drops, whose works were divided by 0.78, the median ratio of the liquids' measured tensions to the calculated surface energies. On 46 pairs, changes were 0.73 J/m² off, against 0.84 for predicting none, but changes of substrate alone were no better than predicting none, and Fe, Co and Ni on silica came out about 1 J/m² too low. So the least change is supported only for a change of metal. A single contact angle, fitted to all pairs, does better, at 0.60. Pairs that reacted in the laboratory were left out, though some are allowed here, such as Ti on MgO. The angle was not scored, and the height and the barrier are unchecked. Three pairs that were found later, on Y₂O₃ and BaTiO₃, were missed by 0.4 to 0.6 J/m², and leave those figures nearly as they are. Only 16 of the listed crystals were compared, so the rest are unchecked, as are films of Sb, Bi and compounds.", "properties": {"work of adhesion": {"bar": "missed, with an error in a change of 0.73 J/m² where at most 0.45 was allowed, and 73% of signs right where 80% were needed", "least_change_taken_as_resolved": "0.8 J/m²"}}, "failed": {"a work of adhesion's change between two substrates": "an error in a change of 0.68 J/m², against a bar of 0.45 and 0.60 for predicting no change"}}, "warnings": ["A barrier below about 1 eV may be no barrier at all, since r²SCAN's Fermi level stops near its own conduction edge, which lies up to 0.8 eV below HSE06's."], "work_of_adhesion_J_per_m2": 0.47, "work_to_part_J_per_m2": 0.47, "work_to_part_before_sides_relax_J_per_m2": 0.59, "work_to_part_by_PET_MAD_J_per_m2": 0.43, "given_back_as_sides_relax_J_per_m2": {"film": 0.11, "ceramic": 0.02}, "contact_angle_degrees": 101, "metal_surface_energy_J_per_m2": 0.58, "ceramic_surface_energy_mean_of_both_faces_J_per_m2": 1.67, "first_layer_above_highest_ceramic_atom_angstrom": 2.57, "first_layer_to_nearest_ceramic_atom": {"Zn–O": {"least_angstrom": 2.17, "mean_angstrom": 2.99, "film_atoms": 13, "film_atoms_near_the_least": 3, "near_means_within_angstrom": 0.35}, "Zn–Zr": {"least_angstrom": 3.42, "mean_angstrom": 3.82, "film_atoms": 13, "film_atoms_near_the_least": 5, "near_means_within_angstrom": 0.35}}, "in_the_top_angstrom_of_a_cell_of_the_bare_face": "1 O and 1 Zr", "area_angstrom2": 77.5, "film_principal_strains": [0.0617, -0.0539], "angle_as_laid_between_film_shortest_in_plane_bond_and_face_shortest_repeat_degrees": 6.3, "k_mesh": [4, 3, 1], "electron_barrier_with_HSE06_edges_eV": 0.86, "ceramic_HSE06_gap_on_its_mesh_eV": 5.71, "barrier_range_over_the_middle_atoms_eV": 0.28, "barrier_definition": "The bulk's HSE06 conduction edge, lined up on the electrostatic potential at the slab's middle atoms, less the slab's r²SCAN+rVV10 Fermi level. The range is the span of those atoms' line-ups. That span is between single sites of a thin, relaxed slab, and isn't the mean's error. In 173 test designs the innermost atoms alone moved the mean by at most about 0.25 eV.", "bulk_HSE06_and_r2SCAN_edges_seconds_on_16_CPUs": 43, "structure_relaxed_by_PET_MAD": {"cell_angstrom": [[-7.187, 0.0, 0.0], [-3.593, -10.78, 0.0], [0.0, 0.0, 30.862]], "elements": ["O", "O", "O", "O", "O", "O", "Zr", "Zr", "Zr", "Zr", "Zr", "Zr", "O", "O", "O", "O", "O", "O", "O", "O", "O", "O", "O", "O", "Zr", "Zr", "Zr", "Zr", "Zr", "Zr", "O", "O", "O", "O", "O", "O", "O", "O", "O", "O", "O", "O", "Zr", "Zr", "Zr", "Zr", "Zr", "Zr", "O", "O", "O", "O", "O", "O", "O", "O", "O", "O", "O", "O", "Zr", "Zr", "Zr", "Zr", "Zr", "Zr", "O", "O", "O", "O", "O", "O", "Zn", "Zn", "Zn", "Zn", "Zn", "Zn", "Zn", "Zn", "Zn", "Zn", "Zn", "Zn", "Zn", "Zn", "Zn", "Zn", "Zn", "Zn", "Zn", "Zn", "Zn", "Zn", "Zn", "Zn", "Zn", "Zn", "Zn", "Zn", "Zn", "Zn", "Zn", "Zn", "Zn", "Zn", "Zn", "Zn", "Zn", "Zn", "Zn", "Zn", "Zn", "Zn", "Zn", "Zn", "Zn", "Zn", "Zn", "Zn", "Zn", "Zn", "Zn", "Zn"], "positions_angstrom": [[-5.426, -7.189, 5.5], [-5.426, -3.595, 5.5], [-9.019, -7.189, 5.5], [-1.832, -3.595, 5.5], [-1.832, -0.002, 5.5], [-5.426, -0.002, 5.5], [-7.224, -7.189, 6.444], [-7.224, -3.595, 6.444], [-3.631, -7.189, 6.444], [-3.631, -3.595, 6.444], [-3.631, -0.002, 6.444], [-0.037, -0.002, 6.444], [-7.218, -5.392, 7.387], [-7.218, -1.798, 7.387], [-3.624, -5.392, 7.387], [-3.624, -1.798, 7.387], [-7.218, -8.985, 7.387], [-3.624, -8.985, 7.387], [-5.412, -7.188, 8.101], [-5.412, -3.595, 8.101], [-9.006, -7.188, 8.101], [-1.818, -3.595, 8.101], [-1.818, -0.001, 8.101], [-5.412, -0.001, 8.101], [-5.389, -5.391, 9.085], [-5.389, -1.798, 9.085], [-8.983, -5.391, 9.085], [-1.796, -1.798, 9.085], [-5.389, -8.985, 9.085], [-8.983, -8.985, 9.085], [-7.187, -5.39, 10.118], [-7.187, -1.797, 10.118], [-3.594, -5.39, 10.118], [-3.594, -1.797, 10.118], [-7.187, -8.984, 10.118], [-3.594, -8.984, 10.118], [-5.395, -7.191, 10.778], [-5.401, -3.597, 10.765], [-8.993, -7.192, 10.786], [-1.807, -3.595, 10.763], [-1.814, 0.005, 10.77], [-5.409, 0.004, 10.767], [-7.173, -7.203, 11.713], [-7.18, -3.594, 11.704], [-3.584, -7.195, 11.721], [-3.585, -3.604, 11.701], [-3.6, -0.002, 11.712], [-7.192, -0.012, 11.716], [-7.382, -5.394, 12.697], [-7.492, -1.809, 12.714], [-3.784, -5.392, 12.722], [-3.91, -1.81, 12.684], [-7.384, -8.994, 12.736], [-3.8, -8.994, 12.73], [-5.741, -7.181, 13.55], [-5.713, -3.599, 13.539], [-9.338, -7.18, 13.577], [-2.121, -3.598, 13.536], [-2.084, -0.032, 13.512], [-5.665, -0.013, 13.512], [-6.037, -5.381, 14.42], [-5.304, -1.807, 14.371], [-2.412, -5.379, 14.448], [-1.751, -1.81, 14.402], [-5.763, -9.002, 14.391], [-9.404, -9.003, 14.416], [-7.78, -5.34, 15.37], [-7.148, -1.754, 15.405], [-4.202, -5.408, 15.437], [-3.57, -1.813, 15.342], [-7.545, -9.0, 15.41], [-3.975, -9.011, 15.358], [-9.617, -7.357, 18.251], [-7.088, -6.51, 18.237], [-4.55, -5.691, 17.501], [-9.408, -4.843, 18.312], [-9.984, -9.874, 18.202], [-7.52, -8.985, 17.5], [-5.02, -8.105, 18.236], [-10.447, -12.278, 17.448], [-7.894, -11.464, 18.218], [-12.567, -10.611, 18.239], [-10.492, -14.724, 18.302], [-8.03, -14.012, 18.292], [-12.742, -13.124, 18.298], [-10.663, -8.536, 20.516], [-8.154, -7.73, 20.61], [-5.686, -6.876, 20.683], [-10.409, -6.044, 20.62], [-10.962, -11.036, 20.575], [-8.488, -10.196, 20.645], [-6.014, -9.345, 20.605], [-11.261, -13.508, 20.698], [-8.814, -12.678, 20.56], [-6.29, -11.826, 20.591], [-7.872, -5.237, 20.554], [-8.994, -15.185, 20.601], [-13.732, -14.332, 20.668], [-9.81, -7.375, 22.991], [-7.322, -6.546, 22.991], [-4.835, -5.717, 22.991], [-9.534, -4.888, 22.991], [-10.087, -9.863, 22.991], [-7.599, -9.034, 22.991], [-5.111, -8.205, 22.991], [-10.363, -12.351, 22.991], [-7.875, -11.522, 22.991], [-12.574, -10.692, 22.991], [-10.64, -14.839, 22.991], [-8.152, -14.009, 22.991], [-12.851, -13.18, 22.991], [-10.732, -8.481, 25.362], [-8.244, -7.652, 25.362], [-5.756, -6.822, 25.362], [-10.455, -5.993, 25.362], [-11.008, -10.969, 25.362], [-8.52, -10.14, 25.362], [-6.032, -9.31, 25.362], [-11.284, -13.457, 25.362], [-8.797, -12.627, 25.362], [-6.309, -11.798, 25.362], [-7.967, -5.164, 25.362], [-9.073, -15.115, 25.362], [-13.772, -14.286, 25.362]]}, "structure_relaxed_by_DFT": {"cell_angstrom": [[-7.187, 0.0, 0.0], [-3.593, -10.78, 0.0], [0.0, 0.0, 30.862]], "elements": ["O", "O", "O", "O", "O", "O", "Zr", "Zr", "Zr", "Zr", "Zr", "Zr", "O", "O", "O", "O", "O", "O", "O", "O", "O", "O", "O", "O", "Zr", "Zr", "Zr", "Zr", "Zr", "Zr", "O", "O", "O", "O", "O", "O", "O", "O", "O", "O", "O", "O", "Zr", "Zr", "Zr", "Zr", "Zr", "Zr", "O", "O", "O", "O", "O", "O", "O", "O", "O", "O", "O", "O", "Zr", "Zr", "Zr", "Zr", "Zr", "Zr", "O", "O", "O", "O", "O", "O", "Zn", "Zn", "Zn", "Zn", "Zn", "Zn", "Zn", "Zn", "Zn", "Zn", "Zn", "Zn", "Zn", "Zn", "Zn", "Zn", "Zn", "Zn", "Zn", "Zn", "Zn", "Zn", "Zn", "Zn", "Zn", "Zn", "Zn", "Zn", "Zn", "Zn", "Zn", "Zn", "Zn", "Zn", "Zn", "Zn", "Zn", "Zn", "Zn", "Zn", "Zn", "Zn", "Zn", "Zn", "Zn", "Zn", "Zn", "Zn", "Zn", "Zn", "Zn", "Zn"], "positions_angstrom": [[-5.426, -7.189, 5.5], [-5.426, -3.595, 5.5], [-9.019, -7.189, 5.5], [-1.832, -3.595, 5.5], [-1.832, -0.002, 5.5], [-5.426, -0.002, 5.5], [-7.224, -7.189, 6.444], [-7.224, -3.595, 6.444], [-3.631, -7.189, 6.444], [-3.631, -3.595, 6.444], [-3.631, -0.002, 6.444], [-0.037, -0.002, 6.444], [-7.218, -5.392, 7.387], [-7.218, -1.798, 7.387], [-3.624, -5.392, 7.387], [-3.624, -1.798, 7.387], [-7.218, -8.985, 7.387], [-3.624, -8.985, 7.387], [-5.412, -7.188, 8.101], [-5.412, -3.595, 8.101], [-9.006, -7.188, 8.101], [-1.818, -3.595, 8.101], [-1.818, -0.001, 8.101], [-5.412, -0.001, 8.101], [-5.389, -5.391, 9.085], [-5.389, -1.798, 9.085], [-8.983, -5.391, 9.085], [-1.796, -1.798, 9.085], [-5.389, -8.985, 9.085], [-8.983, -8.985, 9.085], [-7.187, -5.39, 10.118], [-7.187, -1.797, 10.118], [-3.594, -5.39, 10.118], [-3.594, -1.797, 10.118], [-7.187, -8.984, 10.118], [-3.594, -8.984, 10.118], [-5.396, -7.189, 10.747], [-5.406, -3.597, 10.731], [-8.994, -7.188, 10.757], [-1.812, -3.595, 10.735], [-1.82, 0.006, 10.735], [-5.414, 0.005, 10.731], [-7.169, -7.194, 11.733], [-7.184, -3.589, 11.726], [-3.58, -7.183, 11.742], [-3.592, -3.596, 11.727], [-3.609, 0.003, 11.732], [-7.199, -0.005, 11.732], [-7.334, -5.388, 12.677], [-7.462, -1.801, 12.687], [-3.748, -5.384, 12.702], [-3.885, -1.802, 12.66], [-7.36, -8.985, 12.707], [-3.765, -8.987, 12.696], [-5.703, -7.183, 13.511], [-5.663, -3.59, 13.485], [-9.308, -7.175, 13.539], [-2.071, -3.59, 13.494], [-2.041, -0.021, 13.465], [-5.622, -0.007, 13.463], [-5.96, -5.376, 14.421], [-5.306, -1.799, 14.383], [-2.351, -5.372, 14.456], [-1.738, -1.802, 14.409], [-5.748, -9.002, 14.401], [-9.376, -9.0, 14.415], [-7.716, -5.334, 15.32], [-7.136, -1.762, 15.342], [-4.146, -5.381, 15.376], [-3.557, -1.801, 15.292], [-7.539, -9.023, 15.352], [-3.96, -9.042, 15.31], [-9.684, -7.347, 18.031], [-7.168, -6.515, 18.028], [-4.64, -5.689, 17.565], [-9.418, -4.847, 18.136], [-10.036, -9.848, 18.038], [-7.552, -8.997, 17.524], [-5.048, -8.142, 18.073], [-10.434, -12.297, 17.496], [-7.916, -11.474, 18.045], [-12.582, -10.64, 18.041], [-10.53, -14.773, 18.095], [-8.096, -13.979, 18.104], [-12.814, -13.139, 18.099], [-10.668, -8.524, 20.375], [-8.168, -7.715, 20.392], [-5.694, -6.863, 20.452], [-10.408, -6.035, 20.409], [-10.964, -11.02, 20.379], [-8.482, -10.184, 20.42], [-6.002, -9.34, 20.408], [-11.245, -13.492, 20.44], [-8.786, -12.669, 20.405], [-6.28, -11.825, 20.399], [-7.884, -5.222, 20.381], [-8.997, -15.174, 20.404], [-13.723, -14.324, 20.458], [-9.768, -7.377, 22.743], [-7.28, -6.548, 22.743], [-4.792, -5.718, 22.743], [-9.491, -4.889, 22.743], [-10.044, -9.865, 22.743], [-7.556, -9.036, 22.743], [-5.068, -8.206, 22.743], [-10.321, -12.353, 22.743], [-7.833, -11.523, 22.743], [-12.532, -10.694, 22.743], [-10.597, -14.84, 22.743], [-8.109, -14.011, 22.743], [-12.808, -13.182, 22.743], [-10.689, -8.483, 25.113], [-8.201, -7.653, 25.113], [-5.714, -6.824, 25.113], [-10.413, -5.995, 25.113], [-10.966, -10.97, 25.113], [-8.478, -10.141, 25.113], [-5.99, -9.312, 25.113], [-11.242, -13.458, 25.113], [-8.754, -12.629, 25.113], [-6.266, -11.8, 25.113], [-7.925, -5.166, 25.113], [-9.031, -15.117, 25.113], [-13.73, -14.288, 25.113]]}, "run_times": ["search of a film's placings with PET-MAD (124 atoms): 152 s on 16 vCPUs (AMD EPYC).", "r²SCAN+rVV10 relaxation of a slab, 5 runs (52 to 124 atoms): 59 to 491 s each on 16 vCPUs (AMD EPYC, Intel Xeon).", "r²SCAN+rVV10 levels of a slab (124 atoms): 84 s on 16 vCPUs (AMD EPYC)."]}